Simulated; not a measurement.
{"formula": "K2Mg2Se2S", "space_group": "C2/m", "property": "relaxed structure and formation energy", "method": {"name": "r²SCAN+rVV10", "program": "dft"}, "notes": ["A learned potential took the relaxation's first steps, and DFT finished it. No distortion of lower symmetry was looked for, except any that an order of spins or orbitals brings, so the crystal may be unstable against one.", "The hull is built from a list of measured and predicted phases of these elements, in the same method. Most of those were relaxed by a learned potential and then loosely by DFT, which in a few left the potential's cell as it was.", "The formation energy is relative to bcc K, hcp Mg, trigonal Se and orthorhombic S₈.", "Our list of phases has no other structure of this formula, so none was compared.", "The gap in r²SCAN+rVV10 is typically 20 to 30% too narrow, by our tests."], "structure": {"cell": {"a": 13.795, "b": 4.214, "c": 7.836, "beta": 122.32}, "sites": [["K", "4i", 0.4356, 0, 0.6634], ["Mg", "4i", 0.1891, 0, 0.0728], ["Se", "4i", 0.1901, 0, 0.7381], ["S", "2a", 0, 0, 0]], "relaxed_in": "r²SCAN+rVV10", "before_relaxation": {"source": "a calculated one from the Alexandria database", "space_group": "C2/m", "cell": {"a": 14.068, "b": 4.256, "c": 7.988, "beta": 122.32}, "sites": [["K", "4i", 0.4314, 0, 0.6638], ["Mg", "4i", 0.1873, 0, 0.0682], ["Se", "4i", 0.1931, 0, 0.7423], ["S", "2a", 0, 0, 0]]}}, "values": {"formation_energy_eV_per_atom": -1.509, "energy_above_hull_meV_per_atom": 20, "cohesive_energy_eV_per_atom": 3.5, "band_gap_eV": 3.02, "gap_is_direct": false, "least_direct_gap_eV": 3.08, "density_g_per_cm3": 2.73, "volume_Å3_per_atom": 27.5, "magnetic_order": "none", "dimensions_of_bonding": 3, "is_polar": false, "nearest_neighbours_Å": {"Mg–S": 2.35, "Mg–Se": 2.6, "K–S": 3.11}, "neighbours": {"K": "2 S at 3.11 Å, 5 Se (2 at 3.39, 1 at 3.73 and 2 at 3.86 Å), 1 K at 3.82 Å and 5 Mg (2 at 3.87, 2 at 3.93 and 1 at 4.02 Å)", "Mg": "1 S at 2.35 Å and 3 Se (2 at 2.60 and 1 at 2.63 Å) [MgSSe₃ tetrahedron, angles 103 to 115°]", "Se": "3 Mg (2 at 2.60 and 1 at 2.63 Å) and 5 K (2 at 3.39, 1 at 3.73 and 2 at 3.86 Å)", "S": "2 Mg at 2.35 Å (180° apart) and 4 K at 3.11 Å"}, "shortest_distances_of_other_pairs_Å": {"Mg–Mg": 3.26}, "lowest_mixture_of_other_formulas": [{"formula": "K2MgSe2", "space_group": "Ibam", "share_of_atoms": 0.714, "formation_energy_eV_per_atom": -1.46, "structure_is_by_analogy": true}, {"formula": "MgS", "space_group": "Fm-3m", "share_of_atoms": 0.286, "formation_energy_eV_per_atom": -1.699, "structure_is_from": "the Materials Project"}], "energy_above_that_mixture_meV_per_atom": 20}, "notes_on_the_results": {"notes": ["Through its 3 Se and 1 S, Mg shares edges with 2 Mg, and corners with 3 Mg (Mg–Se/S–Mg 108 to 180°). That count leaves out K.", "No moments survive from a start with parallel spins.", "The band gap is indirect, from the zone-boundary point k = (1, 0, −0.5) to Γ. The least direct gap lies at Γ. Here k is in the reciprocal axes of the conventional cell."], "on_the_method": {"known_error": "On compounds with a large volume per atom in our tests, it missed measured formation enthalpies by 0.06 eV per atom and volumes by 1.7% on average. Its competing phases and elements may have used any of our builds. Put on one zero, their energies agreed within 0.13 meV per atom in nine of ten, but about one magnetic run in fifty ended in another state."}}, "run_times": {"relaxation_and_ground_state": ["The learned potential PET-MAD, first guess at the structure, which DFT may not use (7 atoms): 16 s on 4 vCPUs (AMD EPYC).", "r²SCAN+rVV10 single point, 2 runs (7 atoms): 14 s (48 k-points, spin-polarised) and 22 s (225 k-points) on 4 vCPUs (Intel Xeon).", "r²SCAN+rVV10 relaxation (7 atoms, 48 k-points, 6 steps): 18 s on 4 vCPUs (Intel Xeon).", "r²SCAN+rVV10 single point with band energies (7 atoms, 48 k-points, bands at 103 k-points): 6 s on 16 vCPUs (Intel Xeon).", "r²SCAN+rVV10 single point with band energies (7 atoms, 48 k-points, bands at 20 k-points): 9 s on 4 vCPUs (Intel Xeon).", "Together these used 6.9 vCPU-minutes."]}}